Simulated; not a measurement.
{"formula": "LiSr3Be3(BO3)3F4", "space_group": "R3m", "property": "band gap under pressure", "method": {"name": "r²SCAN, from cells of slightly less and more volume with the shape and atoms relaxed, at 0 K", "program": "dft", "known_error": "In our tests of r²SCAN on nine mostly stiff crystals without moments, the gap's dE/d ln V was on average 1.0 eV from the measured one and its dE/dP 7 meV per GPa, though a soft crystal's error per GPa can be many times that."}, "notes": ["The remaining notes are on the crystal's structure and ground state.", "The gap in r²SCAN is typically 20 to 30% too narrow, by our tests."], "values": {"gap_slope_with_pressure_meV_per_GPa": 107, "gap_slope_with_log_volume_eV": -7.59, "least_direct_gap_slope_with_log_volume_eV": -7.8, "hydrostatic_bulk_modulus_GPa": 70.9}, "structure": {"cell": {"a": 10.45, "c": 8.321}, "sites": [["Li", "3a", 0, 0, -0.0008], ["Sr", "9b", 0.1329, 0.8671, 0.7229], ["Be", "9b", 0.2427, 0.7573, 0.0248], ["B", "9b", 0.1569, 0.8431, 0.2509], ["O", "9b", 0.2315, 0.7685, 0.2139], ["O", "18c", 0.0066, 0.2449, 0.2705], ["F", "3a", 0, 0, 0.3261], ["F", "9b", 0.2449, 0.7551, 0.562]], "relaxed_in": "r²SCAN", "starting_structure": "a calculated one from the Materials Cloud three-dimensional crystals database, as copied in the data set Massive Atomic Diversity"}, "ground_state": {"method": "r²SCAN", "program": "dft", "energy_above_hull_meV_per_atom": 50, "band_gap_eV": 5.61, "magnetic_order": "none"}, "notes_on_the_results": {"notes": ["With 2% less and more volume (steps of 0.02 in ln V), and the shape and atoms relaxed, the pressure changes by +1.48 and −1.36 GPa, which is a bulk modulus of 70.9 GPa. Each 1% of volume changes a by 0.23% and c by 0.53%.", "The r²SCAN gap changes by +153 meV when squeezed and by −151 meV when stretched, so dE/d ln V is −7.59 eV and dE/dP is 107.1 meV per GPa.", "The least direct gap changes by +158 meV when squeezed and by −154 meV when stretched, so its dE/d ln V is −7.80 eV and its dE/dP is 110.1 meV per GPa."]}, "run_times": {"this_property": ["r²SCAN relaxation in a fixed cell, 5 runs (23 atoms, 180 k-points): from 14 s (2 steps) to 27 s (6 steps) on 16 vCPUs (AMD EPYC), summing to 95 s.", "r²SCAN single point with band energies, 2 runs (23 atoms, 54 k-points, bands at 32 k-points): 11 s each on 16 vCPUs (AMD EPYC).", "r²SCAN single point with band energies (23 atoms, 54 k-points, bands at 24 k-points): 22 s on 4 vCPUs (AMD EPYC).", "Together these used 33 vCPU-minutes."]}}